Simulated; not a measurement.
{"formula": "Sr2IrO4", "space_group": "I4_1/acd", "property": "lattice thermal conductivity", "of": {"temperature_K": 600}, "method": {"name": "the phonons' Boltzmann equation with three-phonon, four-phonon and isotope scattering but none by electrons or spins, and wave-like tunnelling between branches, on forces from r²SCAN", "program": "The DFT code, phono3py 4.13 and FourPhonon 1.3, with our own scripts for the force constants", "known_error": "In our tests near 300 K, some in PBEsol, crystals that were too anharmonic for this method or had imaginary modes came out at 0.3 to 4 times the measured value."}, "notes": ["The supercells' electrons are smeared by 0.2 eV, which weakens any anomaly that comes from the Fermi surface.", "Wavevectors q are in the reciprocal axes of the conventional cell.", "The values leave out spin–orbit coupling.", "The remaining notes are on the crystal's structure and ground state.", "Without a U, r²SCAN can turn an insulating oxide or halide with moments into a metal.", "The magnetic orders were compared without spin–orbit coupling, which is strong on Ir, and can change which is lowest.", "r²SCAN can give a metal moments that are too large, or that the real one lacks, and can choose the wrong order."], "caution": "Some of these results are doubtful; see the notes after them.", "structure": {"origin_choice": 2, "cell": {"a": 5.473, "c": 25.933}, "sites": [["Sr", "16d", 0, 0.25, 0.0503], ["Ir", "8a", 0, 0.25, 0.375], ["O", "16d", 0, 0.25, 0.2952], ["O", "16f", 0.1958, 0.4458, 0.125]], "relaxed_in": "r²SCAN", "starting_structure": "a measured one from the Crystallography Open Database"}, "values": {"conductivity_W_per_m_K": null}, "ground_state": {"method": "r²SCAN", "program": "dft", "energy_above_hull_meV_per_atom": 7, "magnetic_order": "ferromagnetic", "kind_of_order_is_decided_in_this_method": false}, "notes_on_the_results": {"notes": ["The conductivity isn't settled, since at 600 K the calculated widths of its phonons are on average 8.5% of their frequencies, and we trust this perturbation theory only up to 8%. The fitted force constants give no imaginary phonon.", "The solution itself came to 1.67 W/(m K), as a mean over directions. That and the figures below may be far off, and count as no values. In our tests, crystals that were too anharmonic mostly came out at 0.4 to 0.9 times their measured conductivities, but CuI at 4 times. The force constants were fitted to the forces in 50 randomly displaced supercells, without the long-range forces of Born charges, which need a gap.", "By direction, the solution came to 1.68 W/(m K) in the plane of a and b, and 1.65 along c.", "The forces are those of the ferromagnetic state that was calculated, at 0 K. Heat that the spins carry is left out, and so is their scattering of phonons. That scattering would lower the lattice's part, above all where the spins are disordered. In r²SCAN the crystal has no gap, or one of under 0.1 eV. Heat that electrons carry, which is most of a good metal's, is left out, and so is their scattering of phonons. In our test, InAs, InSb and black phosphorus, whose calculated gaps are under 0.1 eV, came within 13% of their measured conductivities. Cu, TiC and θ-TaN came within 15% of the lattice's part in published calculations that have that scattering, but W was 4 times as high. Al was about 2 to 3.5 times as high as published even without it. TiN, HfN, TaC and NbC, which were checked for their high values, were 4 to 9 times as high as published lattice parts.", "The heat capacity is 2.84 MJ/(m³ K). In displacements as large as classical thermal motion's, the cubic forces are 24% of the harmonic ones. The strongest bonds set that figure, which says little of a loosely held atom. Over all the modes, most of which carry little heat, the phonons' widths are on average 8.5% of their frequencies. Four-phonon collisions make 25% of the scattering of those that carry the heat.", "Half of the heat is carried by phonons below 64 cm⁻¹, and nine tenths below 273, in a spectrum that reaches 696 and whose widest gap runs from 567 to 646. Half is carried by free paths of over 5.9 nm, in modes that hold 0.73% of the heat capacity. Half is carried by phonons that are faster than 2.5 km/s, and half by those that live longer than 2.2 ps. These medians follow whichever modes still carry the heat, so more scattering can raise them.", "By frequency, in steps of 50 cm⁻¹ from zero, the shares of the heat are 44, 25, 12, 7, 2, 1, 2, 1, 0 and 2%, with 5% above 500. By branch, counted from the lowest at each wavevector, the first 6 carry 16, 23, 12, 2, 9 and 1%, and the other 78 together 37%.", "These are the 8 modes with the largest shares of the heat on this mesh of 150 wavevectors, each with its number of equivalent wavevectors, its frequency, speed and lifetime, and their joint share: branch 3 at q = (0, 0, 1/3), ×2, 24 cm⁻¹, 5.6 km/s, 42 ps, 8.6%; branch 2 at q = (1/5, 0, 1/3), ×8, 42 cm⁻¹, 2.8 km/s, 9.0 ps, 7.3%; branch 2 at q = (1/5, 0, 0), ×4, 41 cm⁻¹, 2.8 km/s, 12 ps, 5.8%; branch 1 at q = (1/5, 0, 1/3), ×8, 35 cm⁻¹, 2.9 km/s, 4.5 ps, 4.0%; branch 5 at q = (1/5, 0, 0), ×4, 65 cm⁻¹, 4.9 km/s, 2.2 ps, 3.2%; branch 5 at q = (1/5, 0, 1/3), ×8, 67 cm⁻¹, 4.4 km/s, 1.6 ps, 3.1%; branch 2 at q = (1/5, 0, 2/3), ×8, 46 cm⁻¹, 2.7 km/s, 4.9 ps, 2.8%; branch 1 at q = (1/5, 0, 2/3), ×8, 44 cm⁻¹, 2.9 km/s, 3.9 ps, 2.7%. The modes nearest Γ also stand for the longer waves that the mesh misses, so their shares, and those of the lowest frequencies, depend on the mesh. The four-phonon rates are sampled at random, so the lifetime and share of a mode that is scattered mostly that way can be far off.", "It would be 28% higher without four-phonon scattering, the same with one isotope of each element, and 1% higher by relaxation times. Tunnelling between modes gives 31% of it, or 0.52 W/(m K), which is left out of the shares of the heat above. Tunnelling isn't calculated again for any figure in grains, with one isotope or without four-phonon scattering. In grains of 100 nm, whose walls scatter every phonon, it is 1.52 W/(m K), or 91% as much.", "At 600 K its phonons are strongly damped. Heat then also shifts their frequencies, which is left out, and can change the value by a third or more.", "A separate calculation of its harmonic spectrum, by frozen waves, found no imaginary mode at its own wavevectors.", "The remaining notes are on the crystal's structure and ground state.", "The magnetic order is undecided, since the lowest states are too close to rank with confidence.", "The Ir ions lie on a symmetry axis and, by a rough count from the net moment, may have their d level partly filled. Uniform strains that split it led to no clearly lower state, but no run started from a Jahn–Teller distortion that alternates from ion to ion. So r²SCAN could have missed a gap that needs such a distortion, or an order of the orbitals or charges.", "The ground state's Fermi level lies about 0.7 eV below a gap of about 0.8 eV, with 4 holes between them for every 28 atoms.", "Spin–orbit coupling takes the ground state's largest spin moment from 0.45 to 0.09 μB."]}, "run_times": {"this_property": ["Drawing of randomly displaced supercells: 2 s on 4 vCPUs (AMD EPYC).", "r²SCAN single point, 52 runs (spin-polarised): from 4.0 min (84 atoms, 16 k-points) to 91 min (140 atoms, 16 k-points) on 16 vCPUs (AMD EPYC), summing to 19 h.", "r²SCAN single point, 2 runs (140 atoms, 3×3×3 k-mesh, spin-polarised): 21 to 28 min each on 32 vCPUs (AMD EPYC).", "phono3py and FourPhonon, phonon Boltzmann transport with three-phonon scattering and randomly sampled four-phonon processes, after a fit of force constants to given forces (28 atoms, 150 three-phonon q-points): 3.2 min on 16 vCPUs (AMD EPYC).", "Together these used 337 vCPU-hours."]}}